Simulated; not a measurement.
{"formula": "InGaTe2", "space_group": "I4/mcm", "property": "plasma frequency and Fermi velocity", "method": {"name": "r²SCAN+rVV10", "program": "The DFT code and BoltzTraP2 26.3.1", "known_error": "In our tests on 28 metals, its plasma frequencies missed the measured ones by 13% in the median and were mostly too high, most of all in the magnets Fe and FeSn, at 1.7 and 2.6 times the measured."}, "notes": ["BoltzTraP2 interpolated the bands from 10488 irreducible k-points. The sums over the Fermi surface are at 300 K, without spin–orbit coupling. The plasma frequency is Drude's, unscreened. All electrons are taken to have one mean free path λ, which isn't calculated. Correlations that make electrons heavier are left out."], "caution": "Some of these results are doubtful; see the notes after them.", "values": {"plasma_frequency_eV": 0.58, "rms_fermi_velocity_1e5_m_per_s": 2.76, "resistivity_times_mean_free_path_1e-16_ohm_m2": 430, "lowest_plasma_frequency_eV": 0.39, "highest_plasma_frequency_eV": 0.66, "resistivity_times_mean_free_path_along_best_axis_1e-16_ohm_m2": 336, "resistivity_times_mean_free_path_along_worst_axis_1e-16_ohm_m2": 972}, "structure": {"cell": {"a": 8.41, "c": 6.743}, "sites": [["In", "4a", 0, 0, 0.25], ["Ga", "4b", 0, 0.5, 0.25], ["Te", "8h", 0.1717, 0.6717, 0]], "relaxed_in": "r²SCAN+rVV10", "starting_structure": "a calculated one from the Materials Project"}, "ground_state": {"method": "r²SCAN+rVV10", "program": "dft", "energy_above_hull_meV_per_atom": 79, "magnetic_order": "none"}, "notes_on_the_results": {"notes": ["The plasma frequency is 0.66 eV in the ab plane and 0.39 along c, with a root mean square of 0.58.", "The resistivity times λ is 336 × 10⁻¹⁶ Ω m² in the ab plane and 972 along c, with a harmonic mean of 430.", "In this method it has few carriers, whose number rests on a slight overlap of the bands, so these figures are only rough.", "The remaining notes are on the crystal's structure and ground state.", "The ground state's bands, in r²SCAN+rVV10, touch or overlap only slightly, and that functional can close a real gap."]}, "run_times": {"this_property": ["r²SCAN+rVV10 single point with band energies (8 atoms, 192 k-points, bands at 40 k-points): 14 s on 4 vCPUs (AMD EPYC).", "r²SCAN+rVV10 single point with band energies, 16 runs (8 atoms, 192 k-points): from 9 s (bands at 94 k-points) to 69 s (bands at 2,622 k-points) on 16 vCPUs (AMD EPYC), summing to 8.0 min.", "BoltzTraP2, band interpolation and Boltzmann transport, 5 runs (8 atoms, 2 bands): from 2 s (40 irreducible k-points) to 14 s (1,470 irreducible k-points) on 4 vCPUs (AMD EPYC), summing to 25 s.", "BoltzTraP2, band interpolation and Boltzmann transport, 2 runs (8 atoms, 2 bands): 97 s (3,991 irreducible k-points) and 8.4 min (10,488 irreducible k-points) on 32 vCPUs (AMD EPYC).", "Together these used 7.5 vCPU-hours."]}}